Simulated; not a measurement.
{"material": "amorphous B₈₀C₂₀ at 1.972 g/cm³", "nominal_atomic_percent": {"B": 80.0, "C": 20.0}, "how_its_cells_were_made": "Learned potentials (NEPs) cooled 6 melts of about 100 atoms (starting temperature 2800 to 3000 K) at 6.2 to 26 K/ps, at the stated density. Of several coolings of each, the amorphous one of lowest energy was annealed by the learned potential PET-MAD. The amorphous ones were 6 from NEP89. VASP, in r²SCAN+rVV10 without spin, then relaxed each glass's atoms at 0 K. Springs hindered gas molecules from forming while it was hot, and where there is Si they also hinder any O from bonding to C or H. The density is an input. So fast a quench leaves far more dangling bonds than a real film has, and the composition may really crystallise or unmix.", "cell": "Number 1 of 6. One cell's values scatter about the glass's.", "atoms_in_the_cell": {"B": 80, "C": 20}, "structure": {"method": "A learned potential's quench, last relaxed in r²SCAN+rVV10 by our DFT code.", "cubic_cell_side_angstrom": 9.763, "positions_angstrom": {"B": [[0.13, 4.84, 3.22], [1.87, 3.85, 8.2], [8.04, 6.51, 6.96], [3.16, 6.75, 7.05], [2.58, 7.84, 4.84], [3.17, 5.07, 1.57], [5.07, 0.96, 2.43], [1.83, 0.56, 5.66], [5.91, 8.09, 0.9], [2.12, 7.7, 1.25], [5.17, 3.33, 6.7], [7.08, 4.14, 3.16], [0.27, 3.01, 8.68], [9.58, 2.87, 3.56], [1.48, 2.68, 4.25], [7.36, 8.14, 7.43], [2.14, 5.56, 8.07], [2.94, 5.25, 4.44], [1.66, 4.95, 0.75], [0.87, 2.95, 6.96], [9.23, 8.37, 4.77], [2.74, 9.18, 8.63], [1.52, 4.47, 4.39], [0.97, 8.3, 8.11], [1.62, 3.25, 0.03], [4.43, 4.26, 0.43], [4.31, 2.46, 0.37], [0.43, 0.37, 0.7], [6.71, 0.6, 1.77], [6.63, 3.94, 5.89], [5.72, 8.0, 7.93], [3.01, 2.53, 9.0], [8.46, 7.96, 6.07], [0.78, 6.57, 7.6], [0.64, 8.35, 0.48], [3.77, 3.39, 1.72], [4.58, 5.53, 5.21], [5.55, 4.59, 7.93], [6.6, 2.24, 3.79], [0.22, 0.54, 2.4], [0.69, 6.43, 0.58], [0.48, 3.49, 5.42], [7.24, 7.03, 0.52], [4.52, 3.39, 3.22], [7.6, 9.48, 8.56], [1.92, 0.24, 3.18], [7.96, 3.72, 0.79], [0.45, 7.48, 2.13], [3.81, 1.86, 4.83], [6.88, 5.16, 7.08], [2.0, 3.65, 1.72], [0.07, 1.5, 7.73], [9.22, 8.93, 1.61], [8.29, 7.75, 8.96], [7.72, 2.51, 8.25], [1.94, 0.8, 1.54], [0.57, 8.1, 6.46], [5.47, 1.19, 0.71], [2.1, 9.25, 0.42], [4.87, 9.15, 1.68], [3.1, 6.87, 3.66], [2.53, 6.28, 0.35], [4.03, 7.93, 8.06], [2.5, 8.41, 7.22], [1.98, 8.12, 3.03], [6.92, 6.74, 8.34], [2.47, 0.98, 8.09], [9.44, 1.54, 9.45], [7.65, 8.74, 0.72], [2.72, 2.49, 7.21], [0.29, 8.78, 3.32], [0.03, 5.15, 5.01], [3.01, 9.19, 1.92], [2.66, 2.21, 0.97], [8.73, 3.99, 4.44], [3.65, 6.19, 8.67], [5.59, 6.74, 9.43], [6.38, 9.76, 0.06], [8.08, 5.9, 1.49], [9.55, 6.43, 6.14]], "C": [[1.18, 3.57, 3.0], [8.39, 1.05, 8.12], [2.3, 1.28, 4.38], [1.96, 8.79, 5.81], [5.02, 1.92, 3.68], [4.9, 5.28, 9.16], [5.4, 4.89, 6.34], [3.43, 6.57, 5.39], [3.66, 5.72, 2.94], [7.35, 4.52, 1.8], [0.1, 7.31, 9.06], [7.19, 3.57, 4.52], [4.47, 4.85, 3.83], [7.55, 1.42, 2.83], [1.45, 1.35, 6.96], [9.6, 5.98, 2.0], [3.95, 2.49, 6.24], [8.92, 1.6, 2.92], [6.68, 3.43, 7.46], [8.59, 3.07, 9.43]]}}, "density": {"method": "It's an input.", "g_per_cm3": 1.97}, "pressure": {"method": "The static pressure at that density, in r²SCAN+rVV10 by our DFT code.", "known_error": "It was within 1.5 GPa of VASP's in 19 films. It depends on the quench, and isn't a prediction of a deposited film's stress.", "gpa": -5.9}, "thermal_conductivity": {"method": "Calculated by the harmonic theory of Allen and Feldman, in r²SCAN+rVV10 without spin, by our plane-wave PAW DFT code. That relaxed the cell's atoms again at its volume, to 0.003 eV/Å, and found its force constants by perturbation theory, at 500 eV and the k-point (¼, ¼, ¼). They were interpolated to 4×4×4 wavevectors. The long-ranged forces of the Born charges are left out in this cell, where the filled and empty levels at that k-point, which may be a defect's, lie within 0.5 eV, and the levels there are smeared by 0.05 eV. A mode's diffusivity sums its couplings to the others by the heat flux, and we gave that sum's delta function a Gaussian's standard deviation of 2.1 meV, which is four spacings of the lower half of the modes. The modes have Bose–Einstein statistics, and the structure is frozen at every temperature. Anharmonicity, the long free paths of sound waves, any electrons' heat and a film's interfaces are left out.", "known_error": "It failed its check, and can read far too low. For 17 films of silicon nitride, silicon and carbon at room temperature, it gave a median 0.7 of the measured value, and 0.4 to 1.0 for eight in ten. It told them apart no better than one constant does. Hydrogenated silicon came out at a third of the measured value, and a bulk diamond-like carbon at under a tenth. Three carbon films read 0.8 to 1.5 at room temperature, and 0.4 to 0.9 at 100 K.", "cautions": ["Some of these results are doubtful; see the notes after them."], "at_300_k_w_per_m_k": 1.34, "along_x_y_and_z_at_300_k_w_per_m_k": [1.29, 1.3, 1.43], "by_temperature_w_per_m_k": {"100 K": 0.411, "150 K": 0.71, "200 K": 0.971, "250 K": 1.18, "300 K": 1.34, "400 K": 1.56, "500 K": 1.69, "600 K": 1.77}, "notes_on_the_results": {"cautions": ["In this cell, halving or doubling the Gaussian changes the value at 100 K by 22%."]}}, "run_times": ["r²SCAN+rVV10 relaxation, perturbation theory and Allen–Feldman sums in our DFT code (100 atoms): 300 s on 16 vCPUs (AMD EPYC)."]}